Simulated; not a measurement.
{"material": "ErAu₂ on ZnO(000-1)", "family": "contacts to zinc oxide and gallium oxide", "design": {"semiconductor": "ZnO", "face": "(000-1)", "contact": "ErAu2"}, "name": "ErAu₂ on ZnO(000-1)", "semiconductor": "ZnO", "semiconductor_face": "(000-1)", "contact": "ErAu2", "contact_structure": "relaxed from COD 1510393", "contact_space_group": "I4/mmm", "spin": "none, so any magnetic order is left out", "terminating_element": null, "segregated_element": null, "method": "Periodic cells of alternating semiconductor and contact, each with two interfaces and its own orientation of the contact, which takes the strain. The learned potential PET-MAD chose each cell's endings and arrangement. Our DFT code then relaxed all but the semiconductor's middle in r²SCAN (PAW, 480 eV). That build's own runs of the bulk crystals set its energies and levels against tables of the crystals' lattices, energies of formation and HSE06 band edges. The potential searched the cell twice, on slabs with 6 and with 12 Å of the contact, and the first structure was kept unless the second was over 0.02 J/m² lower by that potential. A barrier joins r²SCAN's Fermi level to the bulk's HSE06 band edges through the electrostatic potential in that middle, with spin–orbit coupling in the valence edge. It is the named face's, and the interface energy is the mean of that face's and the opposite one's. The interface energy is against the bulk semiconductor and the strained contact, whose strain energy is the learned potential's, at the chemical potentials given, which are in the middle of any range that is left free, and against the pure element for any added atoms. That with no reservoir has each cell at the potentials that favour it least, of those that the two crystals allow. A relaxation has settled once its forces are under 0.12 eV/Å and the next step promises under 0.03 eV, or once they are under 0.35 eV/Å and two steps have gained under 0.03 eV.", "check_against_measurements": {"summary": "This method failed its comparison with measurements on such contacts. Against published electron barriers of 28 contacts on ZnO and β-Ga₂O₃, it was 0.57 eV off (root mean square), and 0.28 eV too low on average. The difference between two contacts was 0.75 eV off, which is worse than the 0.25 eV of predicting none, as it makes barriers vary with the metal far more than measured ones do. Compounds and interface energies are unchecked. That comparison came before the search was made to favour stoichiometric faces, and a rerun of most of its cases was still worse than predicting none. The calculated gaps of ZnO and β-Ga₂O₃ are only 2.50 and 4.19 eV, against a measured 3.35 (as quoted in Allen's thesis, University of Canterbury, 2008) and 4.88 (as quoted by Mock et al., Physical Review B 96, 245205, 2017), so hole barriers are probably too low. So these values are this method's, and aren't known to be a real contact's.", "properties": {}}, "notes": ["on this polar face the barrier is rough, as the potential's slope in the semiconductor's middle is followed in a straight line to the face", "the 4f electrons of Er are held in the core, as for a trivalent atom", "every interface is clean and at 0 K; the search lets the outer 3 to 4 Å of each crystal mix, which for a reactive metal can take up most or all of the contact, as that may be only 11 Å thick", "the search is short and can miss the lowest arrangement, and the barriers have no image lowering or band bending", "the k-mesh is shifted to leave out the zone's centre, so states at a band's very edge aren't sampled; a negative barrier means that the Fermi level lies in the band, and its size is rough", "VASP supplied the band edges' small steps from the k-mesh to the true extrema, and the spin–orbit shift", "the learned potential was given Y in place of Er", "in choosing the cells, any more or less O than a stoichiometric face has was priced at whichever end of the semiconductor's range of chemical potentials favours it least", "the search could add or remove outer atoms, so the element that meets the contact needn't be the one that usually ends this face"], "caution": "Some of these results are doubtful; see the notes after them.", "electron_barrier_eV": null, "hole_barrier_eV": null, "hse06_band_gap_eV": 2.5, "interface_energy_J_per_m2": -1.75, "interface_energy_with_no_reservoir_J_per_m2": -0.01, "values_are": "means over the cells", "cells_without_a_result": 0, "barrier_standard_error_eV": null, "barrier_standard_error_is": null, "chemical_potentials_against_the_elements_eV": {"Zn": -1.64, "O": -1.64, "Er": -1.41, "Au": -0.71}, "cells": [{"contact_face": "(110)", "contact_strains_percent": [-4.1, -5.0], "area_angstrom2": 63.6, "formula": "Au32Er20O64Zn59", "electron_barrier_eV": null, "hole_barrier_eV": null, "interface_energy_J_per_m2": -1.75, "rough_electron_barrier_at_the_opposite_face_eV": null, "depth_of_the_deepest_atom_whose_bonding_differs_from_the_bulks_angstrom": 5.5, "k_mesh": [4, 4, 1], "largest_force_eV_per_angstrom": 0.057, "relaxation_settled": true, "thickest_mixed_layer_angstrom": 2.9, "contact_atoms": 52, "contact_atoms_over_3.6_angstrom_from_the_semiconductors": 30, "structure_from_the_learned_potential": {"lattice_angstrom": [[6.478, 5.61, 0.0], [-8.097, 2.805, 0.0], [-2.538, 1.72, 40.668]], "species": ["Au", "Au", "Au", "Au", "Au", "Au", "Er", "Er", "Er", "Au", "Au", "Au", "Au", "Au", "O", "Au", "Er", "Er", "Zn", "Zn", "Zn", "O", "O", "O", "Er", "O", "O", "O", "O", "Er", "Zn", "O", "Zn", "Zn", "Zn", "Zn", "O", "O", "O", "O", "O", "O", "Zn", "Zn", "Zn", "Zn", "Zn", "Zn", "Zn", "Zn", "Zn", "Zn", "O", "O", "O", "O", "O", "O", "O", "Zn", "Zn", "Zn", "Zn", "Zn", "Zn", "Zn", "O", "O", "O", "O", "O", "O", "O", "Zn", "Zn", "Zn", "Zn", "Zn", "Zn", "Zn", "O", "O", "O", "O", "O", "O", "O", "Zn", "Zn", "Zn", "Zn", "Zn", "Zn", "Zn", "O", "O", "O", "O", "O", "O", "O", "Zn", "Zn", "Zn", "Zn", "Zn", "Zn", "Zn", "O", "O", "O", "O", "O", "O", "O", "Zn", "Zn", "Zn", "Zn", "Zn", "Zn", "Zn", "O", "O", "O", "O", "O", "O", "O", "Zn", "Zn", "Zn", "Zn", "Zn", "Zn", "Er", "O", "O", "O", "O", "O", "O", "Au", "Er", "Au", "Er", "Er", "O", "Er", "Au", "Au", "Er", "Au", "Au", "Er", "Au", "Au", "Er", "Er", "Er", "Au", "Au", "Au", "Au", "Au", "Au", "Er", "Er", "Er", "Au", "Au", "Au", "Au", "Au", "Au"], "cartesian_positions_angstrom": [[1.402, 4.138, -17.232], [-1.79, 5.157, -17.266], [1.825, 1.199, -16.594], [3.321, 5.997, -16.384], [5.984, 5.006, -16.311], [-3.732, 3.123, -16.116], [-0.872, 2.43, -16.164], [0.462, 6.545, -15.391], [3.723, 3.182, -15.336], [0.869, 1.138, -14.036], [0.916, 3.838, -14.196], [-1.895, 4.55, -14.227], [3.028, 5.408, -13.512], [5.875, 4.411, -13.534], [0.91, 7.118, -13.411], [-1.719, 1.919, -13.213], [-4.336, 3.175, -12.964], [0.265, 6.227, -11.495], [-0.084, 0.48, -11.619], [-2.952, 6.15, -11.39], [3.575, 6.107, -11.062], [-6.204, 3.34, -11.397], [1.914, 6.921, -10.131], [-3.564, 4.144, -11.102], [2.108, 2.911, -11.272], [0.422, 4.096, -10.893], [3.669, 4.242, -10.424], [-1.454, 5.902, -10.114], [-1.235, 1.251, -10.197], [-1.552, 3.499, -10.357], [-4.92, 3.263, -9.839], [2.415, 2.176, -9.208], [-1.478, 6.508, -8.252], [3.458, 3.746, -8.495], [-1.495, 0.914, -8.274], [0.282, 3.609, -7.541], [-1.576, 2.987, -8.051], [-1.534, 8.382, -7.591], [-4.893, 2.808, -7.552], [0.12, 5.56, -7.505], [3.365, 5.568, -7.634], [-3.148, 5.71, -7.503], [1.711, 6.479, -8.183], [-6.605, 4.165, -7.701], [-3.248, 3.808, -7.541], [-4.919, 2.765, -5.499], [-3.253, 5.731, -5.507], [-1.607, 2.772, -5.309], [0.016, 5.659, -5.504], [0.005, -0.012, -5.582], [1.626, 2.794, -5.638], [3.239, 5.57, -5.636], [-6.491, 3.736, -4.903], [3.19, 3.742, -4.919], [-3.243, 3.765, -5.055], [-1.602, 6.566, -4.915], [-1.624, 0.9, -4.964], [-0.016, 3.765, -4.917], [1.666, 6.529, -4.933], [-6.478, 3.74, -2.929], [3.239, 3.74, -2.929], [-3.239, 3.74, -2.929], [-1.619, 6.545, -2.929], [-1.619, 0.935, -2.929], [0.0, 3.74, -2.929], [1.619, 6.545, -2.929], [-4.858, 2.805, -2.296], [-3.239, 5.61, -2.296], [-1.619, 2.805, -2.296], [0.0, 5.61, -2.296], [0.0, 0.0, -2.296], [1.619, 2.805, -2.296], [3.239, 5.61, -2.296], [-4.858, 2.805, -0.316], [-3.239, 5.61, -0.316], [-1.619, 2.805, -0.316], [0.0, 5.61, -0.316], [0.0, 0.0, -0.316], [1.619, 2.805, -0.316], [3.239, 5.61, -0.316], [-6.478, 3.74, 0.316], [3.239, 3.74, 0.316], [-3.239, 3.74, 0.316], [-1.619, 6.545, 0.316], [-1.619, 0.935, 0.316], [0.0, 3.74, 0.316], [1.619, 6.545, 0.316], [-6.478, 3.74, 2.296], [3.239, 3.74, 2.296], [-3.239, 3.74, 2.296], [-1.619, 6.545, 2.296], [-1.619, 0.935, 2.296], [0.0, 3.74, 2.296], [1.619, 6.545, 2.296], [-4.858, 2.805, 2.929], [-3.239, 5.61, 2.929], [-1.619, 2.805, 2.929], [0.0, 5.61, 2.929], [0.0, 0.0, 2.929], [1.619, 2.805, 2.929], [3.239, 5.61, 2.929], [-4.882, 2.821, 4.893], [-3.235, 5.64, 4.89], [-1.595, 2.794, 4.894], [-0.019, 5.6, 4.89], [0.021, -0.003, 4.896], [1.596, 2.779, 4.891], [3.25, 5.585, 4.895], [-6.489, 3.741, 5.636], [3.21, 3.707, 5.55], [-3.23, 3.75, 5.457], [-1.617, 6.555, 5.592], [-1.604, 0.921, 5.54], [0.012, 3.746, 5.585], [1.618, 6.542, 5.475], [-3.212, 3.775, 7.382], [1.632, 6.524, 7.407], [-1.604, 6.575, 7.552], [-1.599, 0.896, 7.49], [3.112, 3.644, 7.498], [0.038, 3.804, 7.546], [-6.485, 3.734, 7.613], [-4.788, 2.81, 8.047], [3.258, 5.523, 8.028], [-1.614, 2.822, 8.044], [0.026, 5.681, 8.212], [-3.261, 5.617, 8.106], [-0.024, 0.005, 8.365], [1.522, 2.759, 8.412], [-4.296, 2.3, 9.851], [0.509, 5.846, 10.172], [-3.605, 5.582, 9.967], [-1.593, 2.753, 9.952], [3.03, 5.633, 9.98], [1.25, 3.015, 10.435], [0.039, 0.047, 10.584], [-0.37, 4.153, 10.748], [2.992, 3.782, 10.742], [-6.063, 2.195, 10.776], [-3.525, 3.85, 10.895], [-2.42, 6.588, 11.33], [1.092, 1.618, 11.986], [-2.383, 1.414, 11.911], [-1.802, 4.725, 12.351], [1.256, 5.849, 13.128], [-5.116, 3.308, 12.538], [3.853, 4.276, 12.701], [-3.86, 5.049, 13.329], [-0.053, 1.686, 13.896], [-1.127, 7.217, 14.501], [-2.918, 2.276, 14.465], [1.42, 6.574, 15.918], [-0.687, 4.382, 15.116], [2.009, 3.689, 15.153], [-3.523, 4.981, 15.529], [-6.24, 3.744, 16.067], [4.433, 5.25, 15.465], [1.075, 3.379, 17.98], [-3.165, 2.642, 19.028], [-1.834, 7.816, 17.945], [-4.064, 5.575, 18.418], [-1.321, 2.038, 16.871], [0.808, 6.398, 18.804], [-1.46, 4.87, 17.84], [-6.02, 3.661, 19.086], [3.29, 5.47, 18.024], [1.823, 6.155, 21.875], [-2.914, 5.564, 21.121], [0.377, 1.737, 21.701], [4.642, 5.71, 20.566], [-0.34, 4.297, 20.518], [-4.989, 3.591, 21.879], [-0.77, 7.408, 20.914], [2.41, 3.566, 20.699], [-2.404, 2.619, 21.852]]}, "structure_relaxed_in_r2scan": {"lattice_angstrom": [[6.478, 5.61, 0.0], [-8.097, 2.805, 0.0], [-2.496, 1.582, 40.294]], "species": ["Au", "Au", "Au", "Au", "Au", "Au", "Er", "Er", "Er", "Au", "Au", "Au", "Au", "Au", "O", "Au", "Er", "Er", "Zn", "Zn", "Zn", "O", "O", "O", "Er", "O", "O", "O", "O", "Er", "Zn", "O", "Zn", "Zn", "Zn", "Zn", "O", "O", "O", "O", "O", "O", "Zn", "Zn", "Zn", "Zn", "Zn", "Zn", "Zn", "Zn", "Zn", "Zn", "O", "O", "O", "O", "O", "O", "O", "Zn", "Zn", "Zn", "Zn", "Zn", "Zn", "Zn", "O", "O", "O", "O", "O", "O", "O", "Zn", "Zn", "Zn", "Zn", "Zn", "Zn", "Zn", "O", "O", "O", "O", "O", "O", "O", "Zn", "Zn", "Zn", "Zn", "Zn", "Zn", "Zn", "O", "O", "O", "O", "O", "O", "O", "Zn", "Zn", "Zn", "Zn", "Zn", "Zn", "Zn", "O", "O", "O", "O", "O", "O", "O", "Zn", "Zn", "Zn", "Zn", "Zn", "Zn", "Zn", "O", "O", "O", "O", "O", "O", "O", "Zn", "Zn", "Zn", "Zn", "Zn", "Zn", "Er", "O", "O", "O", "O", "O", "O", "Au", "Er", "Au", "Er", "Er", "O", "Er", "Au", "Au", "Er", "Au", "Au", "Er", "Au", "Au", "Er", "Er", "Er", "Au", "Au", "Au", "Au", "Au", "Au", "Er", "Er", "Er", "Au", "Au", "Au", "Au", "Au", "Au"], "cartesian_positions_angstrom": [[1.382, 4.148, -17.126], [-1.798, 5.169, -17.139], [1.817, 1.216, -16.49], [3.315, 6.006, -16.299], [6.01, 5.018, -16.263], [-3.744, 3.123, -16.046], [-0.89, 2.434, -16.108], [0.464, 6.562, -15.304], [3.712, 3.178, -15.344], [0.797, 1.122, -14.006], [0.87, 3.841, -14.132], [-1.929, 4.525, -14.167], [3.016, 5.352, -13.527], [5.883, 4.359, -13.525], [0.919, 7.122, -13.355], [-1.804, 1.919, -13.214], [-4.398, 3.197, -12.942], [0.31, 6.119, -11.505], [-0.075, 0.48, -11.665], [-2.892, 6.118, -11.371], [3.581, 6.075, -11.137], [-6.189, 3.451, -11.414], [1.867, 6.9, -10.158], [-3.53, 4.104, -11.088], [2.145, 2.928, -11.265], [0.462, 4.044, -10.837], [3.718, 4.222, -10.435], [-1.396, 5.834, -10.126], [-1.243, 1.224, -10.239], [-1.526, 3.441, -10.437], [-4.924, 3.254, -9.879], [2.444, 2.197, -9.198], [-1.442, 6.476, -8.29], [3.52, 3.759, -8.527], [-1.484, 0.892, -8.334], [0.251, 3.582, -7.575], [-1.571, 2.996, -8.18], [-1.509, 8.367, -7.621], [-4.869, 2.818, -7.573], [0.151, 5.535, -7.51], [3.377, 5.571, -7.646], [-3.121, 5.71, -7.5], [1.723, 6.473, -8.225], [-6.58, 4.151, -7.741], [-3.212, 3.805, -7.586], [-4.911, 2.764, -5.518], [-3.251, 5.735, -5.512], [-1.618, 2.773, -5.247], [0.019, 5.664, -5.521], [0.007, -0.017, -5.614], [1.597, 2.793, -5.644], [3.24, 5.569, -5.654], [-6.491, 3.735, -4.918], [3.174, 3.733, -4.933], [-3.249, 3.769, -5.046], [-1.598, 6.569, -4.913], [-1.62, 0.896, -4.968], [-0.026, 3.772, -4.91], [1.672, 6.531, -4.931], [-6.478, 3.74, -2.929], [3.239, 3.74, -2.929], [-3.239, 3.74, -2.929], [-1.619, 6.545, -2.929], [-1.619, 0.935, -2.929], [0.0, 3.74, -2.929], [1.619, 6.545, -2.929], [-4.858, 2.805, -2.296], [-3.239, 5.61, -2.296], [-1.619, 2.805, -2.296], [0.0, 5.61, -2.296], [0.0, 0.0, -2.296], [1.619, 2.805, -2.296], [3.239, 5.61, -2.296], [-4.858, 2.805, -0.316], [-3.239, 5.61, -0.316], [-1.619, 2.805, -0.316], [0.0, 5.61, -0.316], [0.0, 0.0, -0.316], [1.619, 2.805, -0.316], [3.239, 5.61, -0.316], [-6.478, 3.74, 0.316], [3.239, 3.74, 0.316], [-3.239, 3.74, 0.316], [-1.619, 6.545, 0.316], [-1.619, 0.935, 0.316], [0.0, 3.74, 0.316], [1.619, 6.545, 0.316], [-6.478, 3.74, 2.296], [3.239, 3.74, 2.296], [-3.239, 3.74, 2.296], [-1.619, 6.545, 2.296], [-1.619, 0.935, 2.296], [0.0, 3.74, 2.296], [1.619, 6.545, 2.296], [-4.858, 2.805, 2.929], [-3.239, 5.61, 2.929], [-1.619, 2.805, 2.929], [0.0, 5.61, 2.929], [0.0, 0.0, 2.929], [1.619, 2.805, 2.929], [3.239, 5.61, 2.929], [-4.888, 2.825, 4.906], [-3.239, 5.644, 4.9], [-1.595, 2.793, 4.905], [-0.023, 5.605, 4.902], [0.016, 0.001, 4.905], [1.593, 2.783, 4.902], [3.253, 5.588, 4.906], [-6.498, 3.744, 5.647], [3.206, 3.71, 5.563], [-3.231, 3.752, 5.459], [-1.622, 6.561, 5.605], [-1.605, 0.923, 5.566], [0.008, 3.749, 5.594], [1.619, 6.542, 5.481], [-3.213, 3.783, 7.393], [1.646, 6.524, 7.419], [-1.616, 6.59, 7.579], [-1.594, 0.908, 7.533], [3.106, 3.654, 7.527], [0.028, 3.799, 7.572], [-6.508, 3.743, 7.643], [-4.805, 2.819, 8.03], [3.262, 5.532, 8.057], [-1.626, 2.831, 8.08], [0.024, 5.688, 8.206], [-3.27, 5.622, 8.124], [-0.029, 0.008, 8.432], [1.516, 2.768, 8.432], [-4.305, 2.32, 9.84], [0.476, 5.893, 10.162], [-3.623, 5.584, 9.99], [-1.625, 2.802, 10.005], [3.017, 5.653, 10.034], [1.223, 3.03, 10.493], [0.047, 0.034, 10.645], [-0.369, 4.204, 10.776], [2.97, 3.786, 10.755], [-6.061, 2.221, 10.767], [-3.512, 3.846, 10.898], [-2.435, 6.595, 11.331], [1.108, 1.607, 12.015], [-2.32, 1.378, 11.952], [-1.8, 4.769, 12.357], [1.238, 5.914, 13.13], [-5.092, 3.33, 12.508], [3.826, 4.246, 12.694], [-3.856, 5.044, 13.305], [-0.016, 1.717, 13.897], [-1.096, 7.222, 14.404], [-2.909, 2.298, 14.453], [1.413, 6.627, 15.845], [-0.694, 4.373, 15.101], [2.027, 3.713, 15.104], [-3.541, 4.946, 15.476], [-6.258, 3.754, 16.051], [4.501, 5.21, 15.416], [1.083, 3.442, 17.919], [-3.28, 2.671, 18.835], [-1.888, 7.773, 17.881], [-4.106, 5.606, 18.276], [-1.272, 1.996, 16.839], [0.753, 6.398, 18.662], [-1.494, 4.833, 17.801], [-6.076, 3.659, 18.929], [3.255, 5.518, 17.907], [1.871, 6.144, 21.571], [-2.882, 5.527, 20.904], [0.41, 1.704, 21.473], [4.698, 5.651, 20.409], [-0.291, 4.295, 20.442], [-4.97, 3.539, 21.629], [-0.771, 7.392, 20.788], [2.433, 3.517, 20.562], [-2.375, 2.58, 21.586]]}}], "notes_on_the_results": {"why_null": "Values of electron_barrier_eV, hole_barrier_eV, barrier_standard_error_eV, barrier_standard_error_is and rough_electron_barrier_at_the_opposite_face_eV that aren't known to be sound are left out.", "notes": ["in cell 1 one or more of the contact's atoms have at least four O neighbours, as in their oxide, which the mixed layer's thickness can miss; the barrier is that of this reacted interface", "in its cell the two crystals have mixed, so the interface isn't abrupt: the barrier there is that of the mixed layer found, and not of the contact's own crystal and face, and the interface energy includes the heat of that reaction, as far as this thin cell and short search let it go", "the search could add or remove atoms at the chemical potentials given, as if from a reservoir, and the interface energy includes what that gained; had the two crystals been their only source, with pure elements left over, the same cells would give −0.01 J/m², or less if those elements reacted in turn", "in cell 1 the thin contact has sheared, changed its structure or lost its order, as most atoms in its middle have left its crystal's sites, and the interface energy includes what that gained", "the bulk lattices, and any relaxation that isn't's, with its printed forces, are from older builds, which hold a lanthanide's 4f shell in the core by other PAW files: pslibrary's, with an added f projector"]}, "run_times": ["structure search with the learned potential PET-MAD (175 atoms): 572 s on 16 vCPUs (AMD EPYC).", "r²SCAN relaxation in our DFT code (175 atoms): 285 s on 16 vCPUs (AMD EPYC).", "structure search with the learned potential PET-MAD (178 atoms): 1,090 s on 16 vCPUs (AMD EPYC).", "r²SCAN single point of a contact's cell in our DFT code (175 atoms): 118 s on 32 vCPUs (AMD EPYC).", "r²SCAN single point of the bulk semiconductor in our DFT code (4 atoms): 3 s on 16 vCPUs (AMD EPYC).", "r²SCAN single points of the bulk references in our DFT code, 6 runs (1 to 4 atoms): 3 to 48 s each on 8 vCPUs (AMD EPYC, Intel Xeon)."]}